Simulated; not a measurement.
{"formula": "Li6CrCl8", "space_group": "I4/mmm", "property": "band gap", "method": {"name": "HSE06, without phonons or spin–orbit coupling", "program": "dft", "known_error": "In our tests on 44 magnetic insulators of 3d metals, HSE06 missed the measured gap, mostly an edge of absorption, by 0.7 eV on average, and was usually too wide."}, "notes": ["The least direct gap is taken within one spin.", "Excitations within a partly filled d shell can absorb light far below this gap.", "Coordinates of k are in the reciprocal axes of the conventional cell.", "The remaining notes are on the crystal's structure and ground state.", "r²SCAN+U can choose the wrong magnetic order, or give one to a crystal that really has none.", "With a U, an order of the d orbitals can distort a crystal far more than it really does."], "values": {"band_gap_eV": 2.93, "gap_type": "indirect", "valence_top_at": "Γ", "conduction_bottom_at": "zone-boundary point k = (0.5, 0.5, 0.5)", "least_direct_gap_eV": 3.06, "least_direct_gap_at": "zone-boundary point k = (0.5, 0.5, 0.5)", "sizes_of_the_largest_moments_within_atomic_spheres_μB": {"Cr": 3.47}}, "structure": {"cell": {"a": 7.184, "c": 10.532}, "sites": [["Li", "4c", 0, 0.5, 0], ["Li", "8f", 0.25, 0.25, 0.25], ["Cr", "2a", 0, 0, 0], ["Cl", "4d", 0, 0.5, 0.25], ["Cl", "4e", 0, 0, 0.2566], ["Cl", "8h", 0.2382, 0.2382, 0]], "relaxed_in": "r²SCAN+U (U = 1 eV on Cr)", "starting_structure": "a calculated one from the Alexandria database"}, "ground_state": {"method": "r²SCAN+U", "program": "dft", "energy_above_hull_meV_per_atom": 8, "band_gap_eV": 1.23, "magnetic_order": "ferromagnetic"}, "notes_on_the_results": {"notes": ["Both edges belong to the majority spin.", "The remaining notes are on the crystal's structure and ground state.", "The crystal's relaxation began in space group Fm-3m with 15 atoms in the primitive cell, and didn't keep that symmetry.", "The spins lie 7.2 Å or more apart and hardly couple, so they would be paramagnetic at all but the lowest temperatures."]}, "run_times": {"this_property": ["HSE06 single point with band energies (15 atoms, 3×3×3 k-mesh, bands at 4 k-points, spin-polarised): 26 s on 16 vCPUs (Intel Xeon)."]}}